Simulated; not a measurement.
{"what": "Modifying a surface, as before an etch: H replaced by I, on Ge(110), with one H on each top Ge atom", "coverage": "3 exchanges in the cell, which is 2.2 per nm², or 1/2 for each (1×1) cell of the unreconstructed face", "series": "The coverage changes, through 1, 3, 6, 9 and 12 in the cell.", "method": "Plane-wave PAW DFT in our DFT code, with a smooth cutoff centred on 570 eV, a Γ-centred 3×3 mesh, a dipole correction, and Gaussian smearing of 0.02 eV, extrapolated to zero. Slabs and gases were relaxed in r²SCAN+rVV10. RPBE, rev-vdW-DF2 and HSE06 are single points on the r²SCAN+rVV10 structures and lattice, and of those only rev-vdW-DF2 has dispersion. The cell keeps the untreated lattice, so a modified layer can be strained. Energies have no zero-point, thermal or spin–orbit terms, and none is a barrier. Each slab's energy had a search for lower electronic states, spin-polarised ones included (a lighter one in HSE06). Each gas is the lowest of a few shapes, in each functional's own lowest spin, which needn't be the measured ground state.", "starting_surface": "Ge₆₀H₂₄, over 135.8 Å². The slab was cut from the bulk crystal, with 5 atomic layers and an H-capped back. The lowest layer and its H are held.", "search": "Basin hopping with short anneals, on the learned potentials PET-MAD-XS and PET-MAD-S (1.6), which have no spin, tried 7,188 structures, with the added atoms on the surface, in its bonds and beneath it. The lowest structures on like materials and with other added elements were also tried here, first on a learned potential. The surface's own atoms could move, but none was added or lost beyond the exchange, which fixes only the net composition. A structure didn't count if a molecule had come off (but for a hydride that hydrogen bonds hold), if two like added atoms had bonded, if one lay among the held atoms, or if it stood over 6 Å above the starting top. DFT calculated 16 of them and relaxed 9, with PET-MAD-S choosing the optimiser's steps. The lowest in this cell needn't be the real surface's form, nor one that it can reach.", "known_errors": "This kind's check against measurements passed for structures, and missed for energies and levels. In r²SCAN+rVV10, 25 bond lengths of adatoms on metals, Si and Ge were off by a mean 1.3% (0.03 Å), and the commonest site was right in all 30 layers, though for I on Ni(100) the lowest structure was a rebuilt one, and not the measured overlayer. It overbound H, O, Cl and I on metals by a mean 12% of the bond to the free atom (0.41 eV in 14 cases, against a mark of 8%), and by 28% in the four with a halogen. On those 14, rev-vdW-DF2 erred by 12% and RPBE by 5%. They take the lowest calculated coverage, which can be below the measured one. In r²SCAN+rVV10, eight changes of a work function, ionisation energy or electron affinity were off by a mean 38% (0.51 eV, against a mark of 25%), and 11 of 12 measured signs were right. The largest error was 87% (2.6 eV), for O on diamond, where the search found a rebuilt layer that the real surface needn't have. No binding energy was checked on a semiconductor. Against nine measured enthalpies of reactions among main-group gases, the bare electronic energies were off by a mean 2% (0.16 eV) in r²SCAN+rVV10, 8% in RPBE, 5% in rev-vdW-DF2 and 2% in HSE06. Against four of tungsten's fluorides, which also lack spin–orbit coupling, r²SCAN+rVV10 overbound by a mean 7% (0.9 eV). Removal energies haven't been checked against measurements, and aren't etch rates. They can jump by several eV between coverages, with how well the hole heals. Of about 1,600 whose remaining atoms another calculation also reached, a fifth were over 10% lower with the rest in its lowest known form. RPBE's removal energies can be far below the others'. In one test each on Si, TiN and HfO₂, relaxing the slabs in RPBE at its own volume raised them by 1, 5 and 19% (up to 0.65 eV), which closed under a fifth of that difference. A second search, twice as hard and from another seed, ended over 0.05 eV a cell above or below the first in 3 of 78 plain overlayers, and in 33 of 76 rebuilt layers. Those 33 differed by a median 3% of the mean reaction energy (0.04 eV), and four by over 10%. On the same structures and one k-point, VASP differed from our DFT code by a mean 0.7% in both 173 reaction energies (0.01 eV) and 100 removal energies (0.03 eV).", "lowest_structure_in_r²SCAN+rVV10": "The added atoms lie on the surface, and break none of its back bonds.", "reaction_energies_eV (negative is downhill)": [{"reaction": "H(surface) + HI(g) → I(surface) + H₂(g)", "mean_from_the_starting_surface": {"r²SCAN+rVV10": -1.0, "RPBE": -0.65, "rev-vdW-DF2": -1.01, "HSE06": -0.73}, "methods_on_its_sign": "they agree", "mean_from_1_to_3_in_the_cell": {"r²SCAN+rVV10": -1.0, "RPBE": -0.64, "rev-vdW-DF2": -1.01, "HSE06": -0.72}}, {"reaction": "H(surface) + 1/2 I₂(g) → I(surface) + 1/2 H₂(g)", "mean_from_the_starting_surface": {"r²SCAN+rVV10": -1.05, "RPBE": -0.68, "rev-vdW-DF2": -1.02, "HSE06": -0.81}, "methods_on_its_sign": "they agree"}], "taking_off_an_atom": {"about": "The energy to take one atom of the surface into the gas, alone or with ligands from within 5 Å. PET-MAD-S ranked up to 12 unlike atoms that have enough within that reach, mostly with only their own and the nearest others, and DFT relaxed what the easiest of those left behind. That had no further search, so each value is an upper bound on its reaction's energy in this cell. A lone atom was taken from a modified site. Bonds and moves are net changes, since a like atom can drop into the hole. Only these products were tried.", "from_this_surface": [{"leaves_as": "GeI(g)", "its_unpaired_electrons_in_r²SCAN+rVV10": 1, "energy_eV": {"r²SCAN+rVV10": 4.62, "RPBE": 2.99, "rev-vdW-DF2": 3.85, "HSE06": 4.23}, "methods_on_the_sign": "they agree", "bonds_cut": {"Ge–Ge": 3}, "net_bonds_gained_by_the_rest": {"Ge–Ge": 2}, "its_ligands": "It had 1 of its 1 ligand already.", "atoms_tried": 9, "largest_move_of_the_rest_Å": 1.38, "doubts": ["Some of these results are doubtful; see the notes after them."], "notes_on_the_results": {"doubts": ["It has little or no gap in r²SCAN+rVV10, and the mesh was chosen for a slab with one."]}}, {"leaves_as": "GeI₂(g)", "its_unpaired_electrons_in_r²SCAN+rVV10": 0, "energy_eV": {"r²SCAN+rVV10": 4.44, "RPBE": 2.37, "rev-vdW-DF2": 3.45, "HSE06": 3.82}, "methods_on_the_sign": "they agree", "bonds_cut": {"Ge–Ge": 3, "Ge–H": 1, "Ge–I": 2}, "net_bonds_gained_by_the_rest": {"Ge–Ge": 1, "Ge–H": 1}, "its_ligands": "It had none of its 2 ligands, and took 2 from other atoms.", "atoms_tried": 5, "largest_move_of_the_rest_Å": 2.03, "doubts": ["Some of these results are doubtful; see the notes after them."], "notes_on_the_results": {"doubts": ["It has little or no gap in r²SCAN+rVV10, and the mesh was chosen for a slab with one."]}}], "from_the_starting_surface": [{"leaves_as": "GeH(g)", "its_unpaired_electrons_in_r²SCAN+rVV10": 1, "energy_eV": {"r²SCAN+rVV10": 5.27, "RPBE": 4.0, "rev-vdW-DF2": 4.51, "HSE06": 5.09}, "methods_on_the_sign": "they agree", "bonds_cut": {"Ge–Ge": 3}, "net_bonds_gained_by_the_rest": {"Ge–Ge": 2}, "its_ligands": "It had 1 of its 1 ligand already.", "atoms_tried": 2, "largest_move_of_the_rest_Å": 1.29, "doubts": ["Some of these results are doubtful; see the notes after them."], "notes_on_the_results": {"doubts": ["It has little or no gap in r²SCAN+rVV10, and the mesh was chosen for a slab with one."]}}]}, "the_modified_layer": {"about": "All in r²SCAN+rVV10, as means over each group. For the surface's own atoms, two numbers are the values before and after the modification. Bonds are judged by distance. A back bond joins two of the starting surface's atoms, other than H and terminal groups, and counts as broken once it's 25% longer or another atom has gone into it. ICOHP (more negative for a stronger covalent bond, and not a bond energy) and the bond order ICOBI come from our DFT code's own, still provisional projection, and compare only between bonds of the same elements. Bader's charges are left out where their basins are in doubt. Löwdin's depend on the projection, and show only trends.", "added_atoms": [{"atoms": "3 I, bonded to 1 Ge", "height_over_those_Å": 2.24, "Bader_charge_e": -0.35, "Löwdin_charge_e": -0.12, "I–Ge": {"length_Å": 2.568, "ICOHP_eV": -4.68, "ICOBI": 0.89}}], "lowest_and_highest_added_atom_over_the_starting_top_Å": [0.94, 0.97], "mean_distance_to_the_nearest_like_added_atom_Å": {"I": 5.86}, "the_surface's_atoms": [{"atoms": "3 Ge, bonded to 1 I of the added atoms", "rise_Å": -0.03, "Bader_charge_e": [0.31, 0.23], "change_of_Löwdin_charge_e": 0.05, "back_bonds_an_atom": {"before": 3.0, "kept": 3.0}, "kept_back_bonds": {"to": "Ge", "length_Å": [2.433, 2.438], "ICOHP_eV": [-5.32, -5.28], "ICOBI": [0.921, 0.892]}}], "broken_back_bonds_in_the_cell": 0}, "levels_eV": {"about": "The edges are the highest filled and lowest empty levels on the mesh, from the vacuum over the top face. The whole slab's are often states of its untreated back, so the upper half's take only levels with a third or more of their weight above about the starting slab's middle, and can jump by 1 eV or more as a level crosses that share. They are a thin slab's, which may be surface states, and aren't the bulk's ionisation energy or electron affinity.", "edges": {"r²SCAN+rVV10": {"before": {"whole_slab": [-4.43, -3.41], "upper_half": [-4.43, -3.41]}, "after": {"whole_slab": [-5.01, -4.0], "upper_half": [-5.01, -4.0]}}, "HSE06": {"before": {"whole_slab": [-4.59, -3.19], "upper_half": [-4.59, -3.19]}, "after": {"whole_slab": [-5.2, -3.8], "upper_half": [-5.2, -3.8]}}}, "rise_of_the_vacuum_level_over_the_held_atoms'_potential": {"r²SCAN+rVV10": 0.58, "RPBE": 0.55, "rev-vdW-DF2": 0.54, "HSE06": 0.61}}, "other_structures": {"others_that_r²SCAN+rVV10_relaxed_to_within_0.01_to_0.2_eV_a_cell": 2, "some_with_other_sites_or_bonds (which needn't be the next lowest)": [{"r²SCAN+rVV10_energy_above_this_one_eV_a_cell": 0.93, "added_atoms": "3 I bonded to 1 Ge. Broken bonds of the surface's own: 1. New ones: 1."}]}, "structure": {"about": "Relaxed in r²SCAN+rVV10, in Cartesian Å, and without its 48 deepest atoms.", "cell": [[12.0, 0.0, 0.0], [0.0, 11.313, 0.0], [0.0, 0.0, 30.0]], "added": ["I 8.00 9.64 13.41", "I 2.00 5.94 13.39", "I 8.00 4.00 13.38"], "others": ["H 5.91 6.22 12.47", "H 10.09 6.22 12.47", "H 11.93 3.69 12.45", "H 4.06 3.69 12.45", "H 2.00 0.53 12.44", "H 5.95 0.52 12.44", "H 10.05 0.52 12.44", "H 3.99 9.41 12.43", "H 0.01 9.41 12.43", "Ge 2.00 1.45 11.20", "Ge 5.95 7.07 11.20", "Ge 10.05 7.07 11.20", "Ge 11.99 2.82 11.20", "Ge 4.01 2.82 11.20", "Ge 5.96 1.39 11.18", "Ge 10.04 1.39 11.18", "Ge 8.00 8.38 11.17", "Ge 4.02 8.53 11.17", "Ge 11.98 8.53 11.17", "Ge 8.00 2.71 11.16", "Ge 2.00 7.18 11.14", "Ge 8.00 4.25 9.24", "Ge 8.00 9.89 9.23", "Ge 2.00 5.65 9.23", "Ge 5.99 5.65 9.23", "Ge 10.01 5.65 9.23", "Ge 3.99 4.23 9.23", "Ge 0.01 4.23 9.23", "Ge 2.00 0.03 9.21", "Ge 6.00 11.30 9.20", "Ge 10.00 11.30 9.20", "Ge 3.99 9.92 9.18", "Ge 0.01 9.92 9.18"]}, "run_times": ["r²SCAN+rVV10 relaxation of the starting surface in our DFT code, with other functionals' single points (84 atoms): 1,181 s on 16 vCPUs (AMD EPYC).", "r²SCAN+rVV10 relaxations of a gas in our DFT code, with other functionals' single points, 6 runs (2 to 3 atoms): 29 to 588 s each on 8 vCPUs (AMD EPYC).", "relaxations with the treatment undone, on the learned potential PET-MAD-S (1.6): 76 s on 16 vCPUs (AMD EPYC).", "r²SCAN+rVV10 relaxations of the surfaces that products leave behind, in our DFT code, with other functionals' single points, 3 runs (81 to 82 atoms): 1,580 to 7,529 s each on 16 vCPUs (AMD EPYC).", "HSE06 single points in our DFT code, from r²SCAN+rVV10's states, 2 runs (84 atoms): 108 to 146 s each on one H100.", "a look for atoms to remove, on the learned potential PET-MAD-S (1.6): 17 s on 16 vCPUs (Intel Xeon).", "basin hopping on the learned potentials PET-MAD-XS and PET-MAD-S (1.6), 2 runs (84 atoms): 635 to 1,011 s each on 16 vCPUs (AMD EPYC, Intel Xeon).", "r²SCAN+rVV10 relaxations of a coverage's candidates in our DFT code, with other functionals' single points (84 atoms): 3,333 s on 16 vCPUs (AMD EPYC).", "relaxations with a learned potential, and not DFT, 2 runs (84 atoms): 1 s each on one shared H100."]}